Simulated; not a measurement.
{"formula": "Mg2IrGa3", "space_group": "P6_3/mmc", "property": "optical response and colour of a metal", "method": {"name": "r²SCAN", "program": "dft", "known_error": "In our tests on 21 metals, its reflectance near 633 nm missed the measured one by 4 percentage points in the median, but by 19 to 28 in copper, TiN and AuAl₂, and in an earlier test by 38 in VN."}, "notes": ["The spectrum is that of independent particles, without local fields or spin–orbit coupling. The free electrons' damping isn't calculated, but taken as 0.1 eV. The transitions between bands are smeared by 0.1 eV, and their lifetimes, which would smooth peaks and dips, are left out.", "A reflectance is a flat surface's at normal incidence, and the colour is that of its mirror reflection in daylight. They and ε are means over polarisations. The film is free-standing and has that mean ε, and the sunlight is AM1.5G. The sphere is far smaller than the wavelength, and a value for a range is a mean over photon energy.", "The lowest plasmon is taken as the first energy at which ε₁ rises through zero with an ε₂ under 2, or under 5 if that zero is sharp. The strongest peak of energy loss can lie far higher. Over 8 eV ε₁ often grazes zero, so the plasmon can be many eV wide, and another zero could have counted. Its energy hasn't been tested against measurement."], "values": {"unscreened_plasma_energy_of_free_electrons_eV": 4.94, "least_unscreened_plasma_energy_over_polarisations_eV": 4.54, "polarisation_of_plasmon_and_onset": "along c", "lowest_plasmon_eV": 16.21, "interband_onset_eV": null, "reflectance_percent": {"450 nm": 51, "550 nm": 51, "633 nm": 50, "650 nm": 50}, "permittivity_at_633_nm": {"ε1": 5.2, "ε2": 20}, "interband_ε2": {"0.5 eV": 42, "0.75 eV": 30, "1 eV": 20, "1.25 eV": 14, "1.5 eV": 17, "2 eV": 20, "3 eV": 18, "5 eV": 11}, "colour_CIELAB": {"L*": 76, "a*": 0, "b*": 0, "C*": 0}, "sunlight_absorbed_by_an_opaque_piece_percent": 44, "daylight_through_a_10_nm_film_percent": 22, "width_of_hyperbolic_range_eV": 0.0, "absorption_of_a_small_sphere_in_water_um2_per_um3": {"400 to 700 nm": 12, "700 to 1350 nm": 7.0}, "mean_interband_ε2_from_800_to_2500_nm": 23}, "structure": {"cell": {"a": 5.157, "c": 8.516}, "sites": [["Mg", "4f", "1/3", "2/3", 0.0536], ["Ir", "2a", 0, 0, 0], ["Ga", "6h", 0.833, 0.666, 0.25]], "relaxed_in": "r²SCAN", "starting_structure": "a calculated one from the Alexandria database"}, "ground_state": {"method": "r²SCAN", "program": "dft", "energy_above_hull_meV_per_atom": 13, "magnetic_order": "none"}, "notes_on_the_results": {"notes": ["The free electrons' plasma energy is 4.94 eV (4.5 across c and 5.7 along c). The plasmon is given for light polarised along c, where the crystal conducts best. That polarisation's ε₁ first rises through zero at 1.45 eV, but with an ε₂ of 13 that is too damped to count as a plasmon. The lowest zero that is sharp, or has little loss, is the plasmon at 16.21 eV.", "Up to 8 eV, the mean ε₂ of the transitions between bands has a local peak of 20 at 2.0 eV. For light polarised along c, the ε₂ of the transitions between bands is already over 1 at 0.3 eV, the lowest energy that is looked at, so no onset is given. A clear window, in which it stays under 1 just above the plasmon, is looked for only where the plasmon lies under 5 eV.", "At 633 nm, depending on the polarisation, it reflects 53% across c and 45% along c, a contrast of 8 points.", "The absorption of a small sphere of it in water has no strong, clear peak between 0.5 and 5 eV, but rises to 49 μm² per μm³ by 5 eV. The sphere's plasmon needs ε₁ near −3.5 and a small ε₂.", "From 3.03 eV to 4.29 eV, ε₁ is negative for one polarisation and positive for another, and that is the widest of several such stretches. But to count as hyperbolic it has to be larger in size than ε₂ in both, and no such range is 0.05 eV wide. Within that stretch it comes nearest at 3.72 eV, where ε is −3.8 + 14i across c and 3.1 + 14i along c."]}, "run_times": {"this_property": ["r²SCAN single point with independent-particle optics (12 atoms, 405 k-points, 147 bands, k·p interpolation between the k-points): 81 s on 4 vCPUs (AMD EPYC)."]}}